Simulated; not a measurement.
{"material": "Im-3m Na(110) on P4₁32 Ta₃Al₂C(110)", "family": "joints between two conductors", "design": {"substrate": "Ta3Al2C", "film": "Na", "fit": 1}, "method": "One abrupt interface between two stoichiometric slabs in vacuum, at 0 K, with the film strained to the substrate. Indices are on the axes of each space group's standard setting. Each crystal was relaxed beforehand in r²SCAN+rVV10 in VASP. The learned potential PET-MAD ranked its faces and endings, and with D3 chose the arrangement, and but for magnetic metals and some other magnets set the film's thinning and inner displacements and each slab's far face, which DFT holds as they are. r²SCAN+rVV10 in our DFT code (PAW, 480 eV, dipole correction) relaxed up to 6 Å on each side of the interface, and the same atoms of each slab alone, for up to three pairs of endings. The values are those of the pair with the highest work of separation less the cost of its two cuts, which is the potential's less what the bare slabs gain in DFT.", "check_against_measurements": {"summary": "The works were compared with published values for 30 pairs. The 6 pairs of solid elements, whose values rest on estimated surface energies, were 0.27 J/m² off (root mean square), but the 24 of a metal on a carbide, nitride or boride, mostly measured as liquid drops and then raised by 28% (the median by which the solid metals' calculated surface energies exceed their liquids' measured surface tensions), were 1.3 J/m² too high on average, and their differences hardly beat predicting none (1.15 against 1.26 J/m²). The work functions of 41 faces, nearly all of elements, were 0.31 eV off, and 0.11 eV too low on average. Works between other compounds, and the distance, are unchecked. About a fifth of the library was added after this comparison: most of its magnets, ordered alloys and semimetals, every crystal of over 24 atoms, and those with Pr, Nd or a noble gas.", "properties": {"work of separation": {"bar": "missed, with an error in a change of 1.18 J/m², against a bar of 0.45 and 1.44 for predicting no change", "least_change_taken_as_resolved": "1.45 J/m²"}, "contact potential": {"bar": "missed, with an error in a change of 0.41 eV, against a bar of 0.30 and 0.82 for predicting no change", "least_change_taken_as_resolved": "0.45 eV"}}}, "warnings": ["Nothing tests how far the two crystals would react in time, or whether this interface could be grown. Other faces, endings or oxygen contents can give very different values."], "substrate": {"formula": "Ta3Al2C", "space_group": "P4_132", "lattice_lengths_A": [7.043, 7.043, 7.043], "face": "(110)", "cells_in_the_ending": 1, "outer_planes_before_relaxing": "Ta₂Al₂, Al₂C at 0.8 Å, Ta₂ at 1.2 Å, Ta at 1.6 Å", "on_the_relaxed_bare_face": "each element's outermost atom lies at a depth of 0.0 Å for Al, 0.0 Å for Ta and 1.0 Å for C", "bare_work_function_eV": 4.29}, "film": {"formula": "Na", "space_group": "Im-3m", "lattice_lengths_A": [4.183, 4.183, 4.183], "face": "(110)", "cells_in_the_ending": 1, "outer_planes_before_relaxing": "Na, Na at 3.0 Å", "note": "The lattice lengths are the unstrained crystal's, and the bare levels the strained film's.", "bare_work_function_eV": 2.96}, "fit": "6 cells of Na(110) on 1 of Ta₃Al₂C(110), with [1-1-1] along [001], in 70.2 Å² and 96 atoms; the film is strained by −2.8% and −2.8% in the plane and +2.4% along its normal", "values": {"work_of_separation_J_per_m2": 1.29, "shortest_distance_across_A": 2.76, "contact_potential_eV": -1.33}, "standard_errors": {}, "definitions": {"work_of_separation_J_per_m2": "The energy to part the interface into two relaxed slabs, with the film still strained.", "shortest_distance_across_A": "The shortest distance between an atom of the substrate and one of the film.", "contact_potential_eV": "The film's work function less the substrate's, on the bare faces that join."}, "search": ["the learned potential PET-MAD, with D3's dispersion, relaxed 48 placings of 3 pairs of endings, and has a work of separation of 1.41 J/m² for this one", "Ta₃Al₂C ends, before relaxing and in one cell of its face, in Ta₂Al₂, Al₂C at 0.8 Å, Ta₂ at 1.2 Å, Ta at 1.6 Å"], "other_endings": ["in the same DFT with Ta₃Al₂C ending in Al₂C, Ta₂ at 0.4 Å, Ta at 0.8 Å, Ta₂C₂ at 1.2 Å, which ranks 0.15 J/m² behind: contact potential −1.33 eV and work of separation 1.33 J/m², with a bare work function of 4.30 eV for Ta₃Al₂C and Na–C nearest across (its joined cell's furthest atom, of Na, moved 0.65 Å)", "in the same DFT with Ta₃Al₂C ending in Ta₂Al₂, Ta₂Al₂ at 1.0 Å, Al₂C at 1.8 Å, Ta₂ at 2.2 Å, which ranks 0.24 J/m² behind: contact potential −1.16 eV and work of separation 1.26 J/m², with a bare work function of 4.13 eV for Ta₃Al₂C and Na–Al nearest across (its joined cell's furthest atom, of Na, moved 0.86 Å)"], "bonding": "shortest distance across 2.76 Å (Na–C, the film's atom first); contacts within 1.17 times their covalent radii and 0.7 Å of both atoms' shortest: Na–C 2.9 per nm² at 2.76–2.82 Å, Na–Al 10.0 per nm² at 2.89–3.36 Å, Na–Ta 17.1 per nm² at 3.11–3.86 Å", "structure": {"cell_A": [[7.043, 0.0, 0.0], [0.0, 9.961, 0.0], [0.0, 0.0, 38.4]], "symbols": "Ta Ta Al Al Al Al C Ta Ta Ta Ta Ta C C Ta Ta Ta Al Al C Al Al Ta Ta Ta Ta Al Al Al Al C Ta Ta Ta Ta Ta C C Ta Ta Ta Al Al C Al Al Ta Ta Ta Ta Al Al Al Al C Ta Ta Ta Ta Ta C C Ta Ta Ta Al Al C Al Al Ta Ta Na Na Na Na Na Na Na Na Na Na Na Na Na Na Na Na Na Na Na Na Na Na Na Na", "substrate_atoms": 72, "positions_from_the_learned_potential_A": [[3.73, 5.29, 6.84], [1.55, 7.14, 6.84], [3.1, 2.57, 6.81], [2.18, 9.88, 6.82], [1.16, 4.34, 7.34], [4.12, 8.1, 7.34], [6.16, 1.24, 7.86], [5.58, 3.31, 8.04], [6.74, 9.13, 8.04], [6.16, 6.22, 8.31], [1.0, 1.72, 8.64], [4.27, 0.77, 8.63], [4.36, 5.0, 8.77], [0.92, 7.44, 8.78], [2.64, 6.22, 9.28], [2.05, 9.13, 9.66], [3.23, 3.32, 9.66], [4.75, 8.18, 9.95], [0.53, 4.27, 9.95], [2.64, 1.24, 10.02], [6.54, 9.94, 10.73], [5.79, 2.5, 10.73], [0.31, 7.08, 10.84], [4.98, 5.36, 10.84], [3.85, 0.4, 11.64], [1.43, 2.09, 11.64], [3.03, 7.47, 11.79], [2.25, 4.98, 11.79], [1.27, 9.26, 12.49], [4.02, 3.19, 12.49], [6.16, 6.23, 12.49], [5.6, 8.32, 12.89], [6.72, 4.13, 12.89], [6.16, 1.25, 13.28], [0.88, 6.68, 13.73], [4.4, 5.77, 13.73], [4.4, 0.0, 13.73], [0.88, 2.49, 13.73], [2.64, 1.25, 14.18], [2.08, 4.13, 14.58], [3.2, 8.32, 14.58], [4.79, 3.19, 14.98], [0.49, 9.26, 14.98], [2.64, 6.23, 14.98], [6.55, 4.98, 15.66], [5.77, 7.47, 15.66], [0.32, 2.09, 15.83], [4.96, 0.4, 15.82], [3.82, 5.36, 16.63], [1.46, 7.09, 16.63], [3.02, 2.5, 16.75], [2.26, 9.95, 16.75], [1.25, 4.28, 17.49], [4.04, 8.18, 17.48], [6.16, 1.25, 17.45], [5.59, 3.33, 17.83], [6.74, 9.13, 17.82], [6.16, 6.23, 18.18], [0.81, 1.71, 18.78], [4.47, 0.78, 18.78], [4.42, 5.0, 18.69], [0.86, 7.45, 18.69], [2.64, 6.23, 19.2], [2.08, 9.14, 19.46], [3.2, 3.31, 19.46], [4.68, 8.09, 20.05], [0.6, 4.37, 20.06], [2.64, 1.25, 19.8], [6.55, 9.87, 20.57], [5.77, 2.59, 20.58], [0.18, 7.14, 20.61], [5.11, 5.31, 20.62], [2.03, 2.91, 31.59], [3.21, 4.58, 28.64], [1.91, 2.88, 25.69], [2.88, 4.54, 22.61], [3.21, 9.55, 31.59], [4.38, 1.25, 28.64], [3.32, 9.54, 25.65], [4.05, 0.87, 22.13], [4.38, 6.23, 31.59], [5.55, 7.9, 28.64], [4.39, 6.1, 25.66], [5.74, 7.96, 23.18], [5.56, 2.91, 31.59], [6.73, 4.58, 28.64], [5.35, 2.71, 25.6], [6.65, 4.51, 23.17], [6.73, 9.55, 31.59], [0.86, 1.25, 28.64], [6.94, 9.69, 25.69], [1.22, 1.57, 22.17], [0.86, 6.23, 31.59], [2.03, 7.9, 28.64], [0.94, 6.33, 25.66], [2.49, 7.77, 22.56]], "relaxed_positions_A": [[3.73, 5.29, 6.84], [1.55, 7.14, 6.84], [3.1, 2.57, 6.81], [2.18, 9.88, 6.82], [1.16, 4.34, 7.34], [4.12, 8.1, 7.34], [6.16, 1.24, 7.86], [5.58, 3.31, 8.04], [6.74, 9.13, 8.04], [6.16, 6.22, 8.31], [1.0, 1.72, 8.64], [4.27, 0.77, 8.63], [4.36, 5.0, 8.77], [0.92, 7.44, 8.78], [2.64, 6.22, 9.28], [2.05, 9.13, 9.66], [3.23, 3.32, 9.66], [4.75, 8.18, 9.95], [0.53, 4.27, 9.95], [2.64, 1.24, 10.02], [6.54, 9.94, 10.73], [5.79, 2.5, 10.73], [0.31, 7.08, 10.84], [4.98, 5.36, 10.84], [3.85, 0.4, 11.64], [1.43, 2.09, 11.64], [3.03, 7.47, 11.79], [2.25, 4.98, 11.79], [1.27, 9.26, 12.49], [4.02, 3.19, 12.49], [6.16, 6.23, 12.49], [5.6, 8.32, 12.89], [6.72, 4.13, 12.89], [6.16, 1.25, 13.28], [0.88, 6.68, 13.73], [4.4, 5.77, 13.73], [4.4, 0.0, 13.73], [0.88, 2.49, 13.73], [2.64, 1.25, 14.18], [2.08, 4.13, 14.58], [3.2, 8.32, 14.58], [4.79, 3.19, 14.98], [0.49, 9.26, 14.98], [2.64, 6.23, 14.98], [6.56, 4.97, 15.67], [5.77, 7.48, 15.67], [0.32, 2.08, 15.84], [4.96, 0.41, 15.84], [3.82, 5.36, 16.63], [1.46, 7.09, 16.63], [3.03, 2.49, 16.77], [2.26, 9.96, 16.77], [1.25, 4.28, 17.51], [4.03, 8.18, 17.5], [6.16, 1.25, 17.49], [5.59, 3.33, 17.85], [6.73, 9.12, 17.85], [6.16, 6.23, 18.18], [0.85, 1.72, 18.79], [4.43, 0.77, 18.78], [4.41, 5.0, 18.69], [0.88, 7.45, 18.68], [2.64, 6.23, 19.26], [2.06, 9.15, 19.49], [3.23, 3.31, 19.49], [4.68, 8.07, 20.08], [0.61, 4.39, 20.09], [2.64, 1.25, 19.89], [6.53, 9.87, 20.58], [5.8, 2.58, 20.6], [0.2, 7.14, 20.62], [5.08, 5.32, 20.62], [2.04, 2.91, 31.69], [3.22, 4.57, 28.75], [1.87, 2.89, 25.83], [2.84, 4.5, 22.71], [3.22, 9.55, 31.69], [4.39, 1.25, 28.75], [3.37, 9.54, 25.79], [4.07, 0.88, 22.22], [4.39, 6.23, 31.69], [5.57, 7.89, 28.75], [4.39, 6.1, 25.85], [5.81, 7.97, 23.25], [5.57, 2.91, 31.69], [6.74, 4.57, 28.75], [5.31, 2.71, 25.71], [6.6, 4.54, 23.24], [6.74, 9.55, 31.69], [0.87, 1.25, 28.75], [6.97, 9.71, 25.81], [1.18, 1.54, 22.28], [0.87, 6.23, 31.69], [2.04, 7.89, 28.75], [0.95, 6.34, 25.85], [2.56, 7.76, 22.65]], "largest_force_eV_per_A": 0.054}, "run_times": ["structure search with the learned potential PET-MAD and D3 (96 atoms): 210 s on 16 vCPUs (AMD EPYC).", "r²SCAN+rVV10 relaxation of a slab in our DFT code, 7 runs (24 to 96 atoms): 23 to 210 s each on 16 vCPUs (AMD EPYC, Intel Xeon).", "r²SCAN+rVV10 single point of a slab in our DFT code, 7 runs (24 to 96 atoms): 16 to 217 s each on 16 vCPUs (AMD EPYC)."]}